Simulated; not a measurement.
{"formula": "PaPuO4", "space_group": "R-3m", "property": "orbital make-up of the electronic states", "method": {"name": "r²SCAN+U (U = 1 eV on Pu), with Löwdin's projections of the states", "program": "dft", "known_error": "We haven't tested it with a U on an f shell, and without a U another choice of orbitals often changes a share by 10 to 60% of itself, and typically moves a centre by 0.1 eV, or by 0.3 for an early metal's d and 0.7 for a metal's p."}, "notes": ["The DFT code projects the states on free atoms' orbitals, made orthogonal by Löwdin's method, and our own script averages over energy, so counts and shares are approximate.", "A shell's centre is the mean energy of the middle 80% of its filled states, over all its element's atoms, and its marks are the means around their 10% and 90% points. Its count includes its share of the bonds, so a formally empty shell has one too.", "What a shell has below the lowest energy that is counted, as in the 2s bands of N, O and F, is left out, so its count can be short.", "Energies are from the valence-band top, and states are counted down to −12 eV. A shell may have gaps between its marks, so its centre is a mean and needn't be a level. Weight in a distant band can pull a mark far out, and the centre too.", "The U lowers the filled states of the shell that it acts on and raises the empty ones, so these figures depend on its size.", "In reality the 5f states of Pa and Pu are much changed by spin–orbit coupling and by correlation, which are left out, so their figures are only a rough guide.", "The shares of the highest filled and the lowest empty state are means over any states that are degenerate with them. Those within 0.3 eV can differ, since a flatter band nearby can outweigh that state.", "The rest of the states lies in shells that aren't named, such as most elements' outer s, or in no orbital, as between the atoms. Most metals' empty p shells aren't projected on, so their neighbours' counts and shares take in part of that weight.", "The d shells of Pa and Pu are wide enough to take in part of the neighbours' states, so their weight in the filled states can be too high.", "The remaining notes are on the crystal's structure and ground state.", "Few compounds of Pa have been made, so a missing competing phase is likelier than usual.", "The ground state's two gaps alone don't show whether spin–orbit coupling has inverted the bands.", "With spin–orbit coupling a gap in r²SCAN+U is usually too narrow, unless the bands are inverted, so it needn't be nearer the real one than the gap without.", "r²SCAN+U can choose the wrong magnetic order, or give one to a crystal that really has none."], "caution": "The crystal's structure or ground state is in some doubt; see the notes after the results.", "values": {"filled_shells": {"Pa 6d": {"electrons_per_atom": 1.5, "centre_eV": -5.7, "lower_mark_eV": -6.7, "upper_mark_eV": -4.0}, "Pa 5f": {"electrons_per_atom": 1.5, "centre_eV": -4.05, "lower_mark_eV": -5.6, "upper_mark_eV": -2.3}, "Pu 6d": {"electrons_per_atom": 1.1, "centre_eV": -5.05, "lower_mark_eV": -6.2, "upper_mark_eV": -3.6}, "Pu 5f": {"electrons_per_atom": 5.2, "centre_eV": -0.75, "lower_mark_eV": -2.9, "upper_mark_eV": -0.1}, "O 2p": {"electrons_per_atom": 4.6, "centre_eV": -4.47, "lower_mark_eV": -6.1, "upper_mark_eV": -3.2}}, "shares_within_0.3_eV_of_the_valence_band_top_percent": {"Pu 5f": 91, "O 2p": 4, "Pa 5f": 3, "Pa 6d": 1, "Pu 6d": 1, "the rest": 1}, "shares_within_0.3_eV_of_the_conduction_band_bottom_percent": {"Pa 5f": 91, "Pu 5f": 4, "O 2p": 3, "Pu 6d": 2, "Pa 6d": 1, "the rest": 1}, "shares_of_the_highest_filled_state_percent": {"Pu 5f": 86, "O 2p": 10, "Pa 6d": 2, "Pa 5f": 1, "the rest": 1}, "shares_of_the_lowest_empty_state_percent": {"Pa 5f": 84, "Pu 5f": 14, "O 2p": 1, "the rest": 1}}, "structure": {"cell": {"a": 3.895, "c": 18.72}, "sites": [["Pa", "3a", 0, 0, 0], ["Pu", "3b", 0, 0, 0.5], ["O", "6c", 0, 0, 0.1167], ["O", "6c", 0, 0, 0.3676]], "relaxed_in": "r²SCAN+U (U = 1 eV on Pu)", "starting_structure": "a calculated one from the Alexandria database"}, "ground_state": {"method": "r²SCAN+U", "program": "dft", "energy_above_hull_meV_per_atom": 0, "magnetic_order": "antiferromagnetic"}, "notes_on_the_results": {"notes": ["The remaining notes are on the crystal's structure and ground state.", "The ground state's moments on plutonium are the spins alone, without the orbital moments that spin–orbit coupling brings. The real moments on plutonium, and their order, may be quite different, or they may vanish.", "An order of the f orbitals strains the crystal by up to 0.4%, which is averaged out in the structure that is given.", "The electrons with a U may settle in several states, and this is the lowest that a search found in this cell."]}, "run_times": {"this_property": ["r²SCAN+U single point with density of states (12 atoms, 200 k-points, 1,134-point k-mesh for the density of states, spin-polarised): 46 s on 16 vCPUs (Intel Xeon)."]}}